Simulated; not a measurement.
{"formula": "Li4HP5O15", "space_group": "P-1", "property": "band gap", "method": {"name": "HSE06, without phonons or spin–orbit coupling, but for the values that name the coupling", "program": "dft"}, "notes": ["HSE06's band edges were sought on its k-mesh, at points where the ground state's bands lie at or near their edges, and where its own levels pointed to a narrower gap. So a place that symmetry doesn't fix is usually taken from those bands, and is only rough.", "Coordinates of k are in the reciprocal axes of the conventional cell."], "structure": {"cell": {"a": 6.615, "b": 7.258, "c": 11.413, "alpha": 72.49, "beta": 83.66, "gamma": 85.56}, "sites": [["Li", "2i", 0.0738, 0.1033, 0.3239], ["Li", "2i", 0.1131, 0.139, 0.0549], ["Li", "2i", 0.1869, 0.1879, 0.765], ["Li", "2i", 0.2212, 0.211, 0.5126], ["H", "2i", 0.4613, 0.1967, 0.9193], ["P", "2i", 0.1089, 0.5241, 0.1406], ["P", "2i", 0.2091, 0.6232, 0.5498], ["P", "2i", 0.2974, 0.7412, 0.2742], ["P", "2i", 0.3577, 0.7796, 0.9385], ["P", "2i", 0.4294, 0.8442, 0.671], ["O", "2i", 0.0366, 0.7677, 0.5477], ["O", "2i", 0.0648, 0.332, 0.8847], ["O", "2i", 0.0769, 0.3149, 0.1672], ["O", "2i", 0.1308, 0.8938, 0.2451], ["O", "2i", 0.1781, 0.4121, 0.5971], ["O", "2i", 0.1949, 0.9345, 0.9286], ["O", "2i", 0.229, 0.5485, 0.25], ["O", "2i", 0.2593, 0.9939, 0.6567], ["O", "2i", 0.2823, 0.5782, 0.0248], ["O", "2i", 0.3319, 0.6639, 0.4158], ["O", "2i", 0.36, 0.1023, 0.3807], ["O", "2i", 0.3816, 0.6674, 0.6241], ["O", "2i", 0.4324, 0.7299, 0.8161], ["O", "2i", 0.4433, 0.1874, 0.0135], ["O", "2i", 0.4951, 0.2122, 0.7911]], "relaxed_in": "r²SCAN", "starting_structure": "a calculated one from the Materials Project"}, "values": {"band_gap_eV": 7.97, "gap_type": "indirect", "valence_top_at": "near k = (0.31, 0.3, 0.14)", "conduction_bottom_at": "Γ", "least_direct_gap_eV": 8.02, "least_direct_gap_at": "Γ", "band_gap_with_spin_orbit_eV": 7.97}, "ground_state": {"method": "r²SCAN", "program": "dft", "energy_above_hull_meV_per_atom": 0, "band_gap_eV": 6.77, "magnetic_order": "none"}, "notes_on_the_results": {"notes": ["Spin–orbit coupling doesn't change the gap in r²SCAN on this structure, and so is taken not to change HSE06's."], "on_the_method": {"known_error": "In our tests on 19 crystals other than halides to which it gave over 6 eV, HSE06 missed the measured gap, mostly an edge of absorption, by 0.65 eV on average, and was usually too narrow."}}, "run_times": {"this_property": ["HSE06 single point with band energies (50 atoms, 12 k-points, bands at 5 k-points): 47 s on 16 vCPUs (AMD EPYC).", "r²SCAN+SOC single point with band energies (50 atoms, 24 k-points, with a search for the band edges over many further k-points): 41 s on 16 vCPUs (AMD EPYC).", "Together these used 23 vCPU-minutes.", "Of these, the runs added for a study of the band edges with spin–orbit coupling (methods run: r²SCAN+SOC) used 11 vCPU-minutes.", "A calculation may also rest on runs that weren't added for it."]}}